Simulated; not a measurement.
{"formula": "Ga3AsTe2Se", "space_group": "Cm", "property": "band gap under pressure", "method": {"name": "r²SCAN+rVV10, from cells of slightly less and more volume with the shape and atoms relaxed, at 0 K", "program": "dft", "known_error": "In our tests of r²SCAN on nine mostly stiff crystals without moments, the gap's dE/d ln V was on average 1.0 eV from the measured one and its dE/dP 7 meV per GPa, though a soft crystal's error per GPa can be many times that."}, "notes": ["The slopes leave out spin–orbit coupling, which can change them.", "The remaining notes are on the crystal's structure and ground state.", "Without spin–orbit coupling, a narrow gap in r²SCAN+rVV10 of a compound of Sb, Te, Hg or Tl can be too wide as well as too narrow."], "structure": {"cell": {"a": 13.361, "b": 4.065, "c": 7.073, "beta": 99.12}, "sites": [["Ga", "2a", 0, 0, 0], ["Ga", "2a", 0.2358, 0, 0.7912], ["Ga", "2a", 0.4863, 0, 0.527], ["As", "2a", 0.4242, 0, 0.8335], ["Te", "2a", 0.6836, 0, 0.5537], ["Te", "2a", 0.9103, 0, 0.3132], ["Se", "2a", 0.1775, 0, 0.0867]], "relaxed_in": "r²SCAN+rVV10", "starting_structure": "a calculated one, made by putting other elements into a structure from the Materials Project or the Crystallography Open Database and relaxing it with the learned potential PET-OMat"}, "values": {"gap_slope_with_pressure_meV_per_GPa": null, "gap_slope_with_log_volume_eV": null, "least_direct_gap_slope_with_log_volume_eV": -5.1, "hydrostatic_bulk_modulus_GPa": 41.7}, "ground_state": {"method": "r²SCAN+rVV10", "program": "dft", "energy_above_hull_meV_per_atom": 17, "band_gap_eV": 0.94, "band_gap_with_spin_orbit_eV": 0.86, "magnetic_order": "none"}, "notes_on_the_results": {"notes": ["With 2% less and more volume (steps of 0.02 in ln V), and the shape and atoms relaxed, the pressure changes by +0.88 and −0.79 GPa, which is a bulk modulus of 41.7 GPa. Each 1% of volume changes a by 0.30%, b by 0.29% and c by 0.38%, and the angles too.", "The r²SCAN+rVV10 gap changes by +84 meV when squeezed and by −101 meV when stretched. Those make no single slope, as the bottom of the conduction bands moves to another k-point when squeezed. The squeezed side alone gives a dE/d ln V of −4.22 eV and the stretched side −5.05, and neither counts as a result.", "The least direct gap changes by +103 meV when squeezed and by −101 meV when stretched, so its dE/d ln V is −5.10 eV and its dE/dP is 122.2 meV per GPa."]}, "run_times": {"this_property": ["r²SCAN+rVV10 relaxation in a fixed cell, 7 runs (7 atoms, 225 k-points): from 16 s (2 steps) to 35 s (5 steps) on 16 vCPUs (AMD EPYC), summing to 2.9 min.", "r²SCAN+rVV10 single point with band energies, 3 runs (7 atoms): from 22 s (60 k-points, bands at 56 k-points) to 42 s (128 k-points, bands at 53 k-points) on 4 vCPUs (AMD EPYC), summing to 1.8 min.", "Together these used 54 vCPU-minutes."]}}